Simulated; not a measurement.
{"formula": "Si", "space_group": "C2/m", "property": "band gap", "method": {"name": "HSE06, without phonons or spin–orbit coupling, but for the values that name the coupling", "program": "our DFT code", "known_error": "In our tests on 150 semiconductors to which it gave 1 to 4 eV, HSE06 missed the measured gap by 0.3 eV on average, and was up to about 1 eV too narrow in ionic ones."}, "notes": ["HSE06's band edges were sought on its k-mesh, at points where the ground state's bands lie at or near their edges, and where its own levels pointed to a narrower gap. So a place that symmetry doesn't fix is usually taken from those bands, and is only rough.", "Coordinates of k are in the reciprocal axes of the conventional cell."], "caution": "The crystal's structure or ground state is in some doubt; see the notes after the results.", "structure": {"cell": {"a": 10.725, "b": 3.84, "c": 6.544, "beta": 106.13}, "sites": [["Si", "4i", 0.0174, 0, 0.1843], ["Si", "4i", 0.2381, 0, 0.3899], ["Si", "4i", 0.4395, 0, 0.3165]], "relaxed_in": "r²SCAN", "starting_structure": "a calculated one from the Open Quantum Materials Database"}, "values": {"band_gap_eV": 1.16, "gap_type": "indirect", "valence_top_at": "zone-boundary point k = (1, 0, −0.5)", "conduction_bottom_at": "near k = (0.74, 0, 0.07)", "least_direct_gap_eV": 1.2, "least_direct_gap_at": "zone-boundary point k = (1, 0, −0.5)", "band_gap_with_spin_orbit_eV": 1.16}, "measured": ["Measured on Si (diamond cubic, Fd-3m): band gap 1.12 eV (300 K, absorptance spectroscopy with Tauc analysis).", "Measured on Si (diamond, Fd-3m): band gap 1.11 eV (298 K).", "Measured on Si (diamond, Fd-3m): smallest direct gap 3.4 eV (approximate).", "Measured on Si (phase not stated): smallest direct gap 3.4 eV (4 K).", "Measured on Si (phase not stated): smallest direct gap 3.45 eV (5 K, at Γ point)."], "ground_state": {"method": "r²SCAN", "program": "our DFT code", "energy_above_hull_meV_per_atom": 99, "band_gap_eV": 0.82, "magnetic_order": "none"}, "repeats": [{"of": "relaxation and ground state", "report": ["VASP relaxed Si again in r²SCAN, from our DFT code's structure but with its own starting spins, with VASP's own PAW files and energies of the elements. Our DFT code's values are in brackets.", "It has space group C2/m, with a = 10.716 Å (10.725 Å), b = 3.836 Å (3.840 Å), c = 6.540 Å (6.544 Å), β = 106.14° (106.13°), and no atom shifted by more than 0.001 Å within the cell.", "Formation energy: 0.100 eV per atom (0.099).", "Volume: 21.52 Å³ per atom (21.57).", "Gap in HSE06: 1.17 eV (1.16).", "Gap in r²SCAN: 0.83 eV (0.82).", "For the gap, VASP ran HSE06 on a coarse k-mesh. Its gap is corrected by the change in our DFT code's from that mesh to the ground state's, which is −0.01 eV."], "run_times": {"this_calculation": ["The learned potential PET-OMat, finite-difference Hessian to precondition DFT's relaxation, 2 runs (6 atoms): 11 to 14 s each on 4 vCPUs (Intel Xeon).", "Our DFT code, HSE06 single point with band energies (6 atoms, 25 k-points, bands at 2 k-points): 5 s on 16 vCPUs (Intel Xeon)."]}}, {"of": "a study of the band edges with spin–orbit coupling", "report": ["VASP calculated the crystal again in r²SCAN with spin–orbit coupling, self-consistently and with no atom moved. VASP's levels were taken at the k-points of our DFT code's edges. The bands without the coupling are our DFT code's.", "Band gap with the coupling: 0.83 eV, indirect, from the zone-boundary point k = (1, 0, −0.5) to a point near k = (0.75, 0, 0.08). At the valence edge's k-point the direct gap is only 35 meV wider. Here k is in the reciprocal axes of the conventional cell.", "Without the coupling, neither edge is a threefold level that lies clear of the other bands, so no split-off energy is given.", "The crystal has an inversion, which with time reversal keeps every level twofold, so no band's spins are split."]}], "notes_on_the_results": {"notes": ["Spin–orbit coupling doesn't change the gap in r²SCAN on this structure, and so is taken not to change HSE06's.", "The remaining notes are on the crystal's structure and ground state.", "Another structure of this formula, a measured one (COD 4104917) in space group Fd-3m, lies 99 meV per atom below the crystal."]}, "run_times": {"this_property": ["Our DFT code, HSE06 single point with band energies (6 atoms, 128 k-points, bands at 2 k-points): 8 s on 16 vCPUs (Intel Xeon).", "Our DFT code, r²SCAN+SOC single point with band energies (6 atoms, 120 k-points, with a search for the band edges over many further k-points): 6 s on 16 vCPUs (Intel Xeon).", "Together these used 3.7 vCPU-minutes.", "Of these, the runs added for a study of the band edges with spin–orbit coupling (methods run: r²SCAN+SOC) used 96 vCPU-seconds.", "A calculation may also rest on runs that weren't added for it."]}}